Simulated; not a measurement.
{"formula": "C14H8Cl2", "space_group": "P-1", "property": "band gap under pressure", "method": {"name": "r²SCAN+rVV10, from cells of slightly less and more volume with the shape and atoms relaxed, at 0 K", "program": "dft", "known_error": "In our tests of r²SCAN on nine mostly stiff crystals without moments, the gap's dE/d ln V was on average 1.0 eV from the measured one and its dE/dP 7 meV per GPa, though a soft crystal's error per GPa can be many times that."}, "notes": ["Its molecules, chains or layers are only weakly bound to one another, so the modulus, and any slope per GPa, is rough."], "caution": "The crystal's structure or ground state is in some doubt; see the notes after the results.", "values": {"gap_slope_with_pressure_meV_per_GPa": -107, "gap_slope_with_log_volume_eV": 1.38, "least_direct_gap_slope_with_log_volume_eV": 1.22, "hydrostatic_bulk_modulus_GPa": 12.9}, "structure": {"cell": {"a": 3.78, "b": 8.586, "c": 16.255, "alpha": 105.49, "beta": 90.56, "gamma": 100.13}, "sites": [["C", "2i", 0.0341, 0.3473, 0.4473], ["C", "2i", 0.034, 0.7186, 0.0236], ["C", "2i", 0.047, 0.2907, 0.8959], ["C", "2i", 0.0987, 0.8393, 0.1762], ["C", "2i", 0.125, 0.646, 0.4747], ["C", "2i", 0.1609, 0.4875, 0.4201], ["C", "2i", 0.2527, 0.7879, 0.4468], ["C", "2i", 0.2664, 0.8578, 0.0103], ["C", "2i", 0.3225, 0.4806, 0.3411], ["C", "2i", 0.3241, 0.9753, 0.1665], ["C", "2i", 0.3569, 0.872, 0.929], ["C", "2i", 0.4054, 0.7755, 0.3701], ["C", "2i", 0.4155, 0.9904, 0.084], ["C", "2i", 0.4389, 0.6201, 0.3164], ["H", "2i", 0.03, 0.8309, 0.2396], ["H", "2i", 0.0816, 0.3802, 0.0316], ["H", "2i", 0.2276, 0.3977, 0.8876], ["H", "2i", 0.2254, 0.907, 0.4875], ["H", "2i", 0.353, 0.3622, 0.3003], ["H", "2i", 0.4372, 0.0742, 0.2218], ["H", "2i", 0.4401, 0.389, 0.7446], ["H", "2i", 0.5032, 0.8859, 0.3506], ["Cl", "2i", 0.076, 0.1565, 0.3811], ["Cl", "2i", 0.1768, 0.7122, 0.8403]], "relaxed_in": "r²SCAN+rVV10", "starting_structure": "a measured one from the Crystallography Open Database"}, "ground_state": {"method": "r²SCAN+rVV10", "program": "dft", "energy_above_hull_meV_per_atom": 172, "band_gap_eV": 1.71, "magnetic_order": "none"}, "notes_on_the_results": {"notes": ["With 2% less and more volume (steps of 0.02 in ln V), and the shape and atoms relaxed, the pressure changes by +0.28 and −0.24 GPa, which is a bulk modulus of 12.9 GPa. Each 1% of volume changes a by 0.51%, b by 0.26% and c by 0.22%, and the angles too.", "The r²SCAN+rVV10 gap changes by −28 meV when squeezed and by +27 meV when stretched, so dE/d ln V is 1.38 eV and dE/dP is −107.0 meV per GPa.", "The least direct gap changes by −25 meV when squeezed and by +24 meV when stretched, so its dE/d ln V is 1.22 eV and its dE/dP is −94.4 meV per GPa.", "The remaining notes are on the crystal's structure and ground state.", "Its volume ends 6% smaller than in the measured structure from which it began. The calculation leaves out thermal and zero-point expansion.", "In our tests on crystals of molecules, so narrow a gap in r²SCAN+rVV10 was typically 25 to 40% narrower than HSE06's, which may itself be too narrow."]}, "run_times": {"this_property": ["r²SCAN+rVV10 relaxation in a fixed cell, 11 runs (48 atoms, 80 k-points): from 24 s (1 step) to 3.6 min (8 steps) on 16 vCPUs, summing to 12 min.", "r²SCAN+rVV10 single point with band energies, 3 runs (48 atoms, 24 k-points, bands at 46 k-points): 7 to 26 s each on 16 vCPUs, summing to 49 s.", "Together these used 3.4 vCPU-hours."]}}